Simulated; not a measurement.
{"formula": "La3ScGa2", "space_group": "Ibam", "property": "plasma frequency and Fermi velocity", "method": {"name": "r²SCAN", "program": "The DFT code and BoltzTraP2 26.3.1", "known_error": "In our tests on 28 metals, its plasma frequencies missed the measured ones by 13% in the median and were mostly too high, most of all in the magnets Fe and FeSn, at 1.7 and 2.6 times the measured."}, "notes": ["BoltzTraP2 interpolated the bands from 1805 irreducible k-points. The sums over the Fermi surface are at 300 K, without spin–orbit coupling. The plasma frequency is Drude's, unscreened. All electrons are taken to have one mean free path λ, which isn't calculated. Correlations that make electrons heavier are left out.", "These are the figures of the magnetic order that is given, and can change much with that order."], "caution": "The crystal's structure or ground state is in some doubt; see the notes after the results.", "structure": {"cell": {"a": 6.616, "b": 16.095, "c": 6.526}, "sites": [["La", "4a", 0, 0, 0.25], ["La", "8j", 0.2407, 0.3185, 0], ["Sc", "4b", 0.5, 0, 0.25], ["Ga", "8j", 0.2259, 0.6232, 0]], "relaxed_in": "r²SCAN", "starting_structure": "a calculated one from the Alexandria database"}, "values": {"plasma_frequency_eV": 2.18, "rms_fermi_velocity_1e5_m_per_s": 2.96, "resistivity_times_mean_free_path_1e-16_ohm_m2": 33.7, "lowest_plasma_frequency_eV": 1.93, "highest_plasma_frequency_eV": 2.45, "resistivity_times_mean_free_path_along_best_axis_1e-16_ohm_m2": 27.8, "resistivity_times_mean_free_path_along_worst_axis_1e-16_ohm_m2": 39.4, "spin_polarisation_of_current_percent": 61}, "ground_state": {"method": "r²SCAN", "program": "dft", "energy_above_hull_meV_per_atom": 54, "magnetic_order": "ferromagnetic"}, "notes_on_the_results": {"notes": ["The plasma frequency is 2.45 eV along c, 2.13 along a and 1.93 along b, with a root mean square of 2.18.", "The resistivity times λ is 27.8 × 10⁻¹⁶ Ω m² along c, 36.2 along a and 39.4 along b, with a harmonic mean of 33.7.", "The mean plasma frequency is 1.96 eV for the majority spin and 0.97 eV for the minority spin, which add in squares. In these sums the two spins have 0.53 and 0.08 states per eV and atom, with root-mean-square velocities of 2.84 and 3.71 × 10⁵ m/s. With one relaxation time, the current's spin polarisation is 61%, in favour of the majority spin.", "The remaining notes are on the crystal's structure and ground state.", "DFT often gives a metal weak moments that the real one lacks, so this one's may not be real."]}, "run_times": {"this_property": ["r²SCAN single point with band energies, 10 runs (12 atoms, 256 k-points, spin-polarised): from 43 s (bands at 40 k-points) to 1.9 min (bands at 903 k-points) on 16 vCPUs (AMD EPYC), summing to 13 min.", "BoltzTraP2, band interpolation and Boltzmann transport, 5 runs (12 atoms, 16 bands): from 5 s (40 irreducible k-points) to 27 s (1,805 irreducible k-points) on 4 vCPUs (AMD EPYC), summing to 48 s.", "Together these used 3.5 vCPU-hours."]}}